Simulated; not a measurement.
{"formula": "Sr2InTaO6", "space_group": "C2/m", "property": "lattice thermal conductivity", "of": {"temperature_K": 300}, "method": {"name": "harmonic phonons by finite displacements in r²SCAN", "program": "Our DFT code for the forces and phonopy 4.13 for the interpolation, with our own scripts for the force constants and sums", "known_error": "In our tests of r²SCAN, 11 of 136 crystals with a measured structure had an imaginary mode, and in 7 crystals whose lowest mode was at 20i to 73i cm⁻¹, VASP's lay within 9 cm⁻¹ of it."}, "notes": ["Wavevectors q are in the reciprocal axes of the conventional cell.", "The values leave out spin–orbit coupling.", "The remaining notes are on the crystal's structure and ground state.", "In a wide-gap oxide of Ti, V, Nb, Ta, Mo or W, the gap in r²SCAN is typically 0 to 15% below the measured edge of absorption, by our tests."], "caution": "Some of these results are doubtful; see the notes after them.", "values": {"conductivity_W_per_m_K": null}, "structure": {"cell": {"a": 9.923, "b": 5.746, "c": 5.785, "beta": 125.39}, "sites": [["Sr", "4i", 0.2495, 0, 0.7412], ["In", "2a", 0, 0, 0], ["Ta", "2d", 0, 0.5, 0.5], ["O", "4i", 0.261, 0, 0.1848], ["O", "8j", 0.0415, 0.2585, 0.3029]], "relaxed_in": "r²SCAN", "starting_structure": "a calculated one from the Materials Project"}, "ground_state": {"method": "r²SCAN", "program": "our DFT code", "energy_above_hull_meV_per_atom": 0, "magnetic_order": "none"}, "notes_on_the_results": {"notes": ["No conductivity was calculated, since the Boltzmann equation needs every phonon to be real.", "There are imaginary modes at 1 of the 6 wavevectors that were calculated. The lowest calculated mode is 67i cm⁻¹ at the zone-boundary point q = (1, 0, 0). It has 56% of its kinetic energy on O and 44% on Sr. O moves furthest. So the crystal would distort at 0 K, unless zero-point motion prevents it. Heat can make such a structure stable, which harmonic phonons can't show."]}, "run_times": {"this_property": ["Our DFT code, r²SCAN single point, 85 runs: from 8 s (10 atoms, 4×4×4 k-mesh) to 33 s (20 atoms, 32 k-points) on 4 vCPUs (AMD EPYC), summing to 25 min.", "Our DFT code, r²SCAN DFPT permittivity and Born charges with their ground state (10 atoms, 4×4×4 k-mesh, further k-points of its own for the field's response): 10 s on 16 vCPUs (AMD EPYC).", "phonopy, phonon spectrum and thermal properties from given force constants (10 atoms): 4 s on 4 vCPUs (Intel Xeon).", "phonopy, phonon density of states from given force constants (10 atoms): 2 s on 4 vCPUs (Intel Xeon).", "Together these used 1.7 vCPU-hours."]}}